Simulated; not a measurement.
{"formula": "CaScAu4Zn2", "space_group": "R-3m", "property": "Bader charges", "method": {"name": "r²SCAN, with Bader's analysis of the density", "program": "our DFT code", "known_error": "In our tests on over 100 crystals, our DFT code's and VASP's mean charges of an element differed by 0.01 e in the median, and by about 0.3 e at most, in perchlorates, where our DFT code's match a calculation with all the electrons."}, "notes": ["A Bader charge is not an oxidation state: in a salt it's usually smaller, and in an alloy it also counts how the atoms share the space.", "Our own script averages the atoms' charges, and gives any maximum of the density on a bond between two like atoms of a non-metal or metalloid to those atoms.", "Electrons between the atoms, as in an electride, count as an atom's unless the density has a maximum there.", "The values leave out spin–orbit coupling."], "structure": {"cell": {"a": 4.542, "c": 25.531}, "sites": [["Ca", "3a", 0, 0, 0], ["Sc", "3b", 0, 0, 0.5], ["Au", "6c", 0, 0, 0.122], ["Au", "6c", 0, 0, 0.3928], ["Zn", "6c", 0, 0, 0.2418]], "relaxed_in": "r²SCAN", "starting_structure": "a calculated one from the Alexandria database"}, "values": {"mean_charges_e": {"Ca": 1.43, "Sc": 1.68, "Au": -0.98, "Zn": 0.4}, "mean_basin_volumes_Å3": {"Ca": 13.1, "Sc": 10.3, "Au": 25.1, "Zn": 14.2}}, "ground_state": {"method": "r²SCAN", "program": "our DFT code", "energy_above_hull_meV_per_atom": 86, "magnetic_order": "none"}, "run_times": {"this_property": ["Our DFT code, r²SCAN single point with Bader charges (8 atoms, 722 k-points): 27 s on 4 vCPUs (AMD EPYC)."]}}